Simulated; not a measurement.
{"formula": "BaMgZnS3", "space_group": "Cmcm", "property": "electric field gradients and quadrupole couplings", "method": {"name": "r²SCAN", "program": "dft", "known_error": "In our tests on 74 crystals, 83 quadrupole couplings of various elements lay typically 10% from the measured ones, and within 25% four times in five, though small ones can be far off."}, "notes": ["The gradients are for atoms at rest. Vzz is the tensor's principal value of largest size. A coupling is the size of eQVzz/h, for the isotope's tabulated quadrupole moment Q (Stone, IAEA, INDC(NDS)-0833, 2021). A site's number counts its element's sites in the structure's order.", "The remaining notes are on the crystal's structure and ground state.", "The gap in r²SCAN is typically 20 to 30% too narrow, by our tests."], "caution": "Some of these results are doubtful; see the notes after them.", "values": {"sites": {"Ba": {"Vzz_1e21_V_per_m2": 2.26, "asymmetry": 0.18, "isotope": "137Ba", "quadrupole_coupling_size_MHz": 12.9, "highest_NQR_line_MHz": 6.49}, "Mg": {"Vzz_1e21_V_per_m2": 0.2, "asymmetry": 0.95, "isotope": "25Mg", "quadrupole_coupling_size_MHz": 0.971, "highest_NQR_line_MHz": 0.259}, "Zn": {"Vzz_1e21_V_per_m2": -3.56, "asymmetry": 0.34, "Vzz_axis": "along c", "isotope": "67Zn", "quadrupole_coupling_size_MHz": 10.5, "highest_NQR_line_MHz": 3.08}, "S1": {"Vzz_1e21_V_per_m2": 5.25, "asymmetry": 0.53, "isotope": "33S", "quadrupole_coupling_size_MHz": 8.8, "highest_NQR_line_MHz": 4.6}, "S2": {"Vzz_1e21_V_per_m2": 4.73, "asymmetry": 0.27, "isotope": "33S", "quadrupole_coupling_size_MHz": 7.93, "highest_NQR_line_MHz": 4.01}}}, "structure": {"cell": {"a": 3.97, "b": 13.571, "c": 9.92}, "sites": [["Ba", "4c", 0, 0.2524, 0.25], ["Mg", "4a", 0, 0, 0], ["Zn", "4c", 0, 0.5325, 0.25], ["S", "4c", 0, 0.9361, 0.25], ["S", "8f", 0, 0.3737, 0.5575]], "relaxed_in": "r²SCAN", "starting_structure": "a calculated one from the Alexandria database"}, "ground_state": {"method": "r²SCAN", "program": "dft", "energy_above_hull_meV_per_atom": 35, "magnetic_order": "none"}, "notes_on_the_results": {"notes": ["Where the asymmetry is near 1, Vzz's sign and axis say little."]}, "run_times": {"this_property": ["r²SCAN single point with electric field gradients (12 atoms, 144 k-points): 42 s on 4 vCPUs (AMD EPYC)."]}}